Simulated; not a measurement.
{"guest": "H", "face": "γ-TiAl(110)", "about": "H on the face and between the atoms under it. That bears on whether it gathers at the face of a growing film of TiAl, or is buried in it. The face was cut from the crystal with a = 2.81, c = 4.06 Å, with Al outermost. Its indices are those of the usual four-atom cell, whose a is √2 times that one. In r²SCAN+rVV10 a thinner clean slab has a lower magnetic state, which isn't used.", "coverage": "7 H atoms in the cell, or 10.2 on each nm². One goes under the face while the others stay on their sites.", "method": "Plane-wave PAW DFT in VASP 6.6.1, with its usual datasets at 450 eV. rev-vdW-DF2 made the structures, from the proposals of the learned potential PET-MAD. RPBE, BEEF-vdW and r²SCAN+rVV10 are single points on those, with all lengths scaled to each one's own lattice. The face is an ideal one, in a small cell with no other defect, and energies are electronic unless they say otherwise. The slab is Al30Ti24, 11.2 Å thick with its lowest 18 atoms held, in a cell of 0.68 nm² by 24.7 Å. Its k-mesh is 3×3 for structures and 4×4 shifted for energies, which are extrapolated from a Gaussian smearing of 0.2 eV, and have a dipole correction. The slab's runs have no spin, and each state was tested for a magnet from one start in rev-vdW-DF2. Against rev-vdW-DF2's, lengths are +1.2% in RPBE, +0.4% in BEEF-vdW, +0.0% in r²SCAN+rVV10. A depth is measured from the surface that a ball of radius 4 Å traces as it rolls over the film's nuclei. An atom is on the face where that is negative, shallow down to 2.15 Å, and deep from there to 5 Å.", "search": "PET-MAD relaxed 64 layers on the lone atom's sites, and DFT 3 of them. The layer is the lowest whose atoms all stay apart and on the face. The atom that goes under is PET-MAD's most weakly bound, among those whose removal moves no other by over 0.9 Å, if there are any. PET-MAD relaxed 480 starts of that atom, on the face and under it, and found 71 minima that leave the other atoms on their sites. DFT relaxed the lowest few of each zone. A zone's state is the lowest that ended there. Any structure in which whole planes of the film had slid was set aside, even if lower, since these values are for the unfaulted film. PET-MAD then tried 96 bands between near minima, and 48 pushes of the atom. A top is the highest saddle that DFT converged on the lowest route that was found between two states, and was followed down on both sides. A route may begin at any site on the face whose depth is less than −0.8 Å, since moves along the face are taken to be easier. A lower state or route may exist, and a hop this near the face needn't have the bulk's barrier.", "known_errors": ["Our check against measurements, mostly quoted ones, had only lone atoms in pure metals, with no halogen and only two on a lattice site. It added the interstitials' zero-point energies. For the deepest H's energy against the enthalpy of solution in the bulk, in 14 cases (H), rev-vdW-DF2 was off by a mean 0.11 eV (24% of their mean size), and by 21% in the changes between them, which met our mark. The first figure is 42% in RPBE, 52% in BEEF-vdW and 23% in r²SCAN+rVV10. For the face's state against the deepest, beside the enthalpy of segregation, in 15 cases (C, S, Si and H), rev-vdW-DF2 was off by a mean 0.29 eV (23% of their mean size), and by 56% in the changes between them, which missed our mark. The first figure is 25% in RPBE, 25% in BEEF-vdW and 30% in r²SCAN+rVV10. Those on a lattice site were off by 0.70 eV (50%) and 0.75 eV (79%), against measurements that we had marked beforehand as weak.", "For the barriers against measured ones, most of which are of diffusion in the bulk and were set beside the inner hop's, in 15 cases (C, H, N and O), rev-vdW-DF2 was off by a mean 0.24 eV (18% of their mean size), and by 34% in the changes between them, which missed our mark. The first figure is 17% in RPBE, 19% in BEEF-vdW and 19% in r²SCAN+rVV10.", "In random samples, the differences between a case's states and tops moved by a mean 0.01 eV (1% of their mean size) and at most 0.10 eV, in 174 cases, with two more k-points each way in rev-vdW-DF2. Lone atoms' formation energies then moved by a mean 0.01 eV (1% of their mean size) and at most 0.14 eV, in 171 cases. The Bader charges' grid wasn't tested.", "Our DFT code, a second code with its own datasets, differed on the energies between states and tops by a mean 0.02 eV (1% of their mean size) and at most 0.14 eV, in 122 cases, and in r²SCAN+rVV10 by a mean 0.02 eV (1% of their mean size) and at most 0.15 eV, in 122 cases. It didn't repeat the formation energies.", "On lattice sites, a larger slab moved those differences in rev-vdW-DF2 by a mean 0.11 eV (13% of their mean size) and at most 0.53 eV, in 18 cases, and the formation energies by a mean 0.09 eV (5% of their mean size) and at most 0.59 eV, in 20 cases.", "Between the atoms, a larger slab moved those differences in rev-vdW-DF2 by a mean 0.08 eV (4% of their mean size) and at most 0.37 eV, in 9 cases, and the formation energies by a mean 0.05 eV (4% of their mean size) and at most 0.20 eV, in 9 cases.", "With three times the starts, on the same potential, 1 of 119 states and 1 of 15 tops were new or over 0.05 eV lower."], "states": {"on the face": {"mean_formation_energy_eV": {"from": "½ H2, in the gas", "rev-vdW-DF2": -0.4, "RPBE": -0.25, "BEEF-vdW": -0.26, "r²SCAN+rVV10": -0.44, "range": "0.19 eV, 56% of their mean size", "signs": "agree"}, "in_rev-vdW-DF2": {"depth_Å": -1.61, "height_over_the_clean_face's_outermost_atoms_Å": 2.03, "nearest_neighbours_Å": {"Al": [1.61]}, "nearest_other_guest_Å": 2.71, "bader_charge_e": -0.69, "largest_move_of_a_film_atom_Å": 0.42, "strain_energy_of_the_film_without_its_guests_on_the_structures_mesh_eV": 0.47, "wavenumbers_cm-1": "440 514 1754", "it_and_its_neighbours_Å": "H 0.00 0.00 2.03; Al 0.00 0.00 0.42; H -2.76 2.01 -0.02; H -0.90 -3.28 -0.02; H 0.89 3.28 -0.01; H 2.75 -2.02 -0.01; H -1.72 -0.60 0.02; H 1.72 0.60 0.02"}}, "shallow": {"energy_over_that_on_the_face_eV": {"rev-vdW-DF2": 0.26, "RPBE": 0.38, "BEEF-vdW": 0.43, "r²SCAN+rVV10": 0.24, "range": "0.19 eV, 58% of their mean size", "signs": "agree"}, "in_rev-vdW-DF2": {"depth_Å": 2.07, "height_over_the_clean_face's_outermost_atoms_Å": -2.75, "nearest_neighbours_Å": {"Ti": [1.97, 1.98, 2.02, 2.02], "Al": [2.07, 2.13]}, "nearest_other_guest_Å": 2.73, "bader_charge_e": -0.89, "largest_move_of_a_film_atom_Å": 0.08, "strain_energy_of_the_film_without_its_guests_on_the_structures_mesh_eV": 0.12, "wavenumbers_cm-1": "294 1015 1112", "it_and_its_neighbours_Å": "H 0.00 0.00 -2.75; Ti 0.49 -1.31 -4.14; Ti -0.44 1.34 -4.14; Ti -0.46 1.33 -1.30; Ti 0.48 -1.33 -1.30; Al -1.96 -0.68 -2.75; Al 2.02 0.70 -2.75; H -2.68 -3.90 -0.01; H -3.59 -1.25 -0.01; H 1.16 -2.57 -0.01; H 0.24 0.08 -0.03; H 4.09 1.42 -0.02; H -0.68 2.73 -0.01"}}, "deep": {"energy_over_that_on_the_face_eV": {"rev-vdW-DF2": 0.17, "RPBE": 0.3, "BEEF-vdW": 0.35, "r²SCAN+rVV10": 0.13, "range": "0.22 eV, 93% of their mean size", "signs": "agree"}, "in_rev-vdW-DF2": {"depth_Å": 4.79, "height_over_the_clean_face's_outermost_atoms_Å": -5.54, "nearest_neighbours_Å": {"Ti": [1.98, 1.98, 1.99, 1.99], "Al": [2.08, 2.12]}, "nearest_other_guest_Å": 5.52, "bader_charge_e": -0.91, "largest_move_of_a_film_atom_Å": 0.07, "strain_energy_of_the_film_without_its_guests_on_the_structures_mesh_eV": 0.12, "wavenumbers_cm-1": "272 1110 1123", "it_and_its_neighbours_Å": "H 0.00 0.00 -5.54; Ti 0.48 -1.32 -6.93; Ti -0.44 1.34 -6.93; Ti -0.44 1.34 -4.13; Ti 0.48 -1.32 -4.13; Al -1.96 -0.68 -5.54; Al 2.01 0.70 -5.54; H 0.24 0.08 -0.03; H -0.68 2.73 -0.02; H 4.08 1.41 -0.02; H -2.69 -3.90 -0.02; H 1.15 -2.57 -0.02; H -3.60 -1.25 -0.02"}}}, "barriers": {"rates": "By transition-state theory for one atom, at kT/h over the highest in free energy of the top and the two states, with no tunnelling or count of equivalent paths. Only that atom vibrates, harmonically and as in rev-vdW-DF2, with modes under 50 cm⁻¹ raised to that. At a top it has the two modes across its own motion.", "°C": [200, 300, 400], "from the face to the shallow state": {"route": "PET-MAD's route has 5 saddles, of which DFT tried the highest 4. DFT tried the tops of 3 routes.", "inward": {"barrier_eV": {"rev-vdW-DF2": 0.97, "RPBE": 1.12, "BEEF-vdW": 1.18, "r²SCAN+rVV10": 1.03, "range": "0.21 eV, 20% of their mean size"}, "rev-vdW-DF2_zero_point_change_to_the_top_eV": 0.01, "rev-vdW-DF2_prefactor_at_300_°C_per_s": "6.1e+12", "log10_rate_constant_per_s": {"rev-vdW-DF2": [2.3, 4.2, 5.5], "RPBE": [0.8, 2.9, 4.4], "BEEF-vdW": [0.1, 2.3, 3.9], "r²SCAN+rVV10": [1.7, 3.6, 5.0], "range": [2.2, 1.9, 1.6]}}, "outward": {"barrier_eV": {"rev-vdW-DF2": 0.71, "RPBE": 0.74, "BEEF-vdW": 0.75, "r²SCAN+rVV10": 0.8, "range": "0.09 eV, 12% of their mean size"}, "rev-vdW-DF2_zero_point_change_to_the_top_eV": 0.03, "rev-vdW-DF2_prefactor_at_300_°C_per_s": "5.7e+12", "log10_rate_constant_per_s": {"rev-vdW-DF2": [4.9, 6.3, 7.2], "RPBE": [4.6, 6.0, 7.0], "BEEF-vdW": [4.5, 5.9, 6.9], "r²SCAN+rVV10": [4.0, 5.5, 6.6], "range": [0.9, 0.8, 0.6]}}, "top_in_rev-vdW-DF2": {"depth_Å": 0.87, "height_over_the_clean_face's_outermost_atoms_Å": -1.25, "nearest_neighbours_Å": {"Al": [1.76, 1.86], "Ti": [1.79, 1.8], "H": [1.93]}, "nearest_other_guest_Å": 1.93, "bader_charge_e": -0.97, "largest_move_of_a_film_atom_Å": 0.25, "strain_energy_of_the_film_without_its_guests_on_the_structures_mesh_eV": 0.35, "wavenumbers_cm-1": "1357 1510", "it_and_its_neighbours_Å": "H 0.00 0.00 -1.25; Al -0.97 -0.33 0.17; Ti 0.47 1.73 -1.33; Ti 1.45 -1.05 -1.33; Al -0.98 -0.33 -2.80; H 1.78 0.63 -0.84; H -1.76 -3.57 -0.03; H -2.82 -0.96 -0.04; H 2.08 -2.25 0.03; H -3.55 1.75 -0.04; H 0.27 3.07 0.02"}, "minima_on_its_two_sides_in_rev-vdW-DF2": {"outer": {"is": "with one of the layer's guests under the face", "depth_Å": 0.84, "eV_against_the_top_on_the_structures_mesh": -0.02}, "inner": {"is": "shallow", "depth_Å": 0.83, "eV_against_the_top_on_the_structures_mesh": -0.3}}}, "from the shallow state to the deep state": {"route": "PET-MAD's route has 6 saddles, of which DFT tried the highest 4. DFT tried the tops of 2 routes.", "inward": {"barrier_eV": {"rev-vdW-DF2": 0.45, "RPBE": 0.42, "BEEF-vdW": 0.44, "r²SCAN+rVV10": 0.49, "range": "0.07 eV, 16% of their mean size"}, "rev-vdW-DF2_zero_point_change_to_the_top_eV": 0.05, "rev-vdW-DF2_prefactor_at_300_°C_per_s": "5.6e+12", "log10_rate_constant_per_s": {"rev-vdW-DF2": [7.3, 8.3, 9.0], "RPBE": [7.7, 8.5, 9.2], "BEEF-vdW": [7.4, 8.4, 9.0], "r²SCAN+rVV10": [7.0, 8.0, 8.7], "range": [0.7, 0.5, 0.5]}}, "outward": {"barrier_eV": {"rev-vdW-DF2": 0.54, "RPBE": 0.5, "BEEF-vdW": 0.52, "r²SCAN+rVV10": 0.59, "range": "0.09 eV, 17% of their mean size"}, "rev-vdW-DF2_zero_point_change_to_the_top_eV": 0.05, "rev-vdW-DF2_prefactor_at_300_°C_per_s": "5.4e+12", "log10_rate_constant_per_s": {"rev-vdW-DF2": [6.5, 7.6, 8.3], "RPBE": [6.8, 7.9, 8.6], "BEEF-vdW": [6.6, 7.7, 8.4], "r²SCAN+rVV10": [5.9, 7.1, 8.0], "range": [0.9, 0.8, 0.6]}}, "top_in_rev-vdW-DF2": {"depth_Å": 4.03, "height_over_the_clean_face's_outermost_atoms_Å": -4.69, "nearest_neighbours_Å": {"Al": [1.71], "Ti": [1.73, 1.73]}, "nearest_other_guest_Å": 4.78, "bader_charge_e": -0.88, "largest_move_of_a_film_atom_Å": 0.13, "strain_energy_of_the_film_without_its_guests_on_the_structures_mesh_eV": 0.23, "wavenumbers_cm-1": "1492 1812", "it_and_its_neighbours_Å": "H 0.00 0.00 -4.69; Al -1.37 -0.48 -5.59; Ti 0.23 1.62 -4.10; Ti 1.17 -1.13 -4.10; H -2.03 -3.68 -0.01; H -2.95 -1.02 0.00; H 1.81 -2.36 -0.01; H 0.89 0.30 -0.01; H -3.87 1.64 -0.01; H -0.03 2.97 -0.01"}, "minima_on_its_two_sides_in_rev-vdW-DF2": {"outer": {"is": "deep", "depth_Å": 3.54, "eV_against_the_top_on_the_structures_mesh": -0.17}, "inner": {"is": "deep", "depth_Å": 4.81, "eV_against_the_top_on_the_structures_mesh": -0.53}}}}, "doubts": ["Some of these results are doubtful; see the notes after them."], "notes_on_the_results": {"doubts": ["The top before the shallow state is mainly a motion of other atoms than the one that goes in, so its prefactors are rough."]}, "run_times": ["rev-vdW-DF2 single points on a crystal at several volumes in VASP (2 atoms): 267 s on 16 vCPUs (Intel Xeon).", "RPBE single points on a crystal at several volumes in VASP (2 atoms): 44 s on 16 vCPUs (AMD EPYC).", "BEEF-vdW single points on a crystal at several volumes in VASP (2 atoms): 256 s on 16 vCPUs (Intel Xeon).", "r²SCAN+rVV10 single points on a crystal at several volumes in VASP (2 atoms): 143 s on 16 vCPUs (AMD EPYC).", "a search with the learned potential PET-MAD, 9 runs (54 to 61 atoms): 17 to 4,477 s each on 16 vCPUs (AMD EPYC, Intel Xeon).", "rev-vdW-DF2 relaxation of a slab in VASP, with the learned potential PET-MAD choosing the steps, 19 runs (54 to 61 atoms): 356 to 2,056 s each on 16 vCPUs (AMD EPYC, Intel Xeon).", "rev-vdW-DF2 single point on a slab in VASP, with Bader's charges by critic2, 7 runs (54 to 61 atoms): 479 to 739 s each on 16 vCPUs (AMD EPYC, Intel Xeon).", "RPBE, BEEF-vdW and r²SCAN+rVV10 single points on a slab in VASP, 6 runs (54 to 61 atoms): 1,687 to 2,647 s each on 16 vCPUs (AMD EPYC, Intel Xeon).", "rev-vdW-DF2 test for spin in VASP (54 atoms): 1,442 s on 16 vCPUs (AMD EPYC).", "rev-vdW-DF2 test for spin, force constants of a guest, and single point without it in VASP, 5 runs (61 atoms): 1,751 to 3,391 s each on 16 vCPUs (AMD EPYC, Intel Xeon).", "rev-vdW-DF2 search for a saddle in VASP, with the learned potential PET-MAD choosing the steps, 11 runs (61 atoms): 901 to 3,396 s each on 16 vCPUs (AMD EPYC, Intel Xeon).", "rev-vdW-DF2 relaxations from a saddle's two sides in VASP, with the learned potential PET-MAD choosing the steps, 2 runs (61 atoms): 1,421 to 1,479 s each on 16 vCPUs (AMD EPYC, Intel Xeon).", "rev-vdW-DF2 relaxation of a molecule, and its single points in four functionals, in VASP (2 atoms): 132 s on 16 vCPUs (AMD EPYC)."]}